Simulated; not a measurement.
{"material": "amorphous Si₇₁Al₂₉ oxide", "nominal_atomic_percent": {"Al": 10.16, "O": 64.97, "Si": 24.87}, "how_its_cells_were_made": "The learned potential PET-MAD-S 1.6 cooled 6 melts of about 99 atoms (starting temperature 4100 to 4500 K) at 90 to 99 K/ps, with its pressure corrected to DFT's, to 45% of their starting temperature, and then to 300 K in a few ps. VASP, in r²SCAN+rVV10 without spin, then relaxed each glass's atoms and volume at 0 K. Springs kept the hot anions from pairing. So fast a quench leaves more disorder than a real glass has, and the composition may really crystallise or unmix.", "cell": "Number 3 of 6. One cell's values scatter about the glass's.", "atoms_in_the_cell": {"Al": 10, "O": 65, "Si": 25}, "structure": {"method": "A learned potential's quench, last relaxed in r²SCAN+rVV10 by our DFT code.", "cubic_cell_side_angstrom": 11.282, "positions_angstrom": {"Al": [[10.97, 10.29, 7.13], [9.96, 1.43, 0.73], [9.99, 6.27, 2.63], [9.86, 3.81, 7.81], [3.65, 4.71, 0.97], [0.15, 10.07, 4.42], [0.44, 4.22, 1.95], [5.7, 2.78, 6.85], [10.76, 9.96, 10.42], [11.23, 1.6, 6.23]], "O": [[8.15, 3.61, 4.23], [5.59, 4.13, 3.58], [10.69, 8.99, 5.7], [3.24, 8.6, 8.61], [4.09, 6.12, 8.86], [3.17, 3.26, 4.07], [8.86, 7.85, 6.97], [9.82, 2.61, 9.05], [10.09, 9.54, 8.68], [7.9, 1.13, 5.09], [1.71, 6.5, 7.83], [9.76, 9.47, 0.45], [8.81, 5.1, 8.13], [1.12, 9.57, 10.72], [9.74, 0.33, 1.99], [3.68, 9.44, 0.15], [3.34, 9.01, 6.15], [8.55, 7.01, 2.05], [9.94, 4.66, 1.82], [6.08, 10.76, 4.09], [0.46, 6.14, 2.48], [6.71, 8.1, 3.97], [5.76, 9.31, 1.87], [0.04, 2.55, 1.03], [1.06, 2.32, 9.85], [10.84, 0.05, 5.56], [7.52, 9.36, 8.7], [4.35, 3.07, 0.77], [2.38, 1.43, 0.68], [5.65, 7.93, 9.93], [8.74, 2.58, 0.49], [4.7, 0.37, 1.29], [4.71, 4.01, 6.16], [10.97, 6.36, 6.12], [5.17, 1.63, 7.92], [7.38, 3.1, 6.76], [10.54, 0.52, 10.48], [7.37, 4.34, 1.77], [10.95, 9.46, 2.89], [1.79, 4.92, 5.62], [9.32, 7.22, 4.31], [2.27, 7.22, 10.44], [3.02, 5.71, 2.29], [5.26, 10.36, 8.57], [8.83, 7.27, 9.55], [1.97, 8.1, 1.56], [6.74, 1.88, 2.85], [1.85, 10.16, 4.38], [0.67, 3.64, 3.54], [1.83, 4.1, 0.63], [8.44, 9.52, 2.84], [4.15, 1.03, 10.15], [1.37, 2.31, 5.71], [4.19, 8.95, 3.78], [2.09, 7.54, 4.11], [6.21, 10.25, 10.9], [4.71, 5.75, 0.06], [11.21, 0.77, 7.88], [0.22, 4.32, 7.65], [1.16, 9.59, 7.49], [5.4, 1.93, 5.05], [9.82, 2.74, 6.22], [8.78, 5.06, 10.83], [6.63, 5.61, 9.47], [3.08, 11.22, 7.87]], "Si": [[5.27, 6.33, 9.97], [8.15, 8.0, 3.25], [8.31, 2.65, 5.55], [2.27, 8.62, 0.05], [8.23, 5.73, 9.47], [1.98, 6.89, 2.62], [0.91, 5.51, 6.84], [6.53, 0.99, 4.21], [11.0, 1.59, 9.28], [2.79, 7.08, 8.89], [2.83, 8.93, 4.62], [8.68, 4.12, 0.83], [8.81, 8.46, 8.48], [9.98, 7.56, 5.83], [9.75, 10.01, 1.96], [5.69, 9.3, 3.47], [4.62, 3.44, 4.68], [6.13, 9.41, 9.53], [1.41, 2.57, 0.14], [3.99, 1.54, 0.41], [1.71, 3.54, 4.75], [5.03, 10.16, 0.72], [2.73, 9.66, 7.51], [4.41, 0.46, 8.66], [6.98, 3.49, 3.06]]}}, "density": {"method": "The volume that VASP's r²SCAN+rVV10 gave after the learned potential's quench.", "known_error": "It was 4% from the measured density (root mean square) in 45 oxide glasses and dense films.", "g_per_cm3": 2.33}, "thermal_conductivity": {"method": "Calculated by the harmonic theory of Allen and Feldman, in r²SCAN+rVV10 without spin, by our plane-wave PAW DFT code. That relaxed the cell's atoms again at its volume, to 0.003 eV/Å, and found its force constants by perturbation theory, at 500 eV and Γ. They were interpolated to 4×4×4 wavevectors, with the long-ranged forces of the Born charges. A mode's diffusivity sums its couplings to the others by the heat flux, and we gave that sum's delta function a Gaussian's standard deviation of 1.5 meV, which is four spacings of the lower half of the modes. The modes have Bose–Einstein statistics, and the structure is frozen at every temperature. Anharmonicity, the long free paths of sound waves, any electrons' heat and a film's interfaces are left out.", "known_error": "It usually reads low, and it failed its check on films. For about 55 bulk oxide glasses at room temperature, it gave a median 0.8 of the measured value, and 0.65 to 1.1 for eight in ten. About a quarter of those were measured as diffusivities, which we multiplied by our own heat capacities. For 19 oxide and nitride films the median was 0.8 too, but that range was 0.5 to 1.6, and it predicted the changes between one laboratory's films no better than assuming none. In–Zn and In–Ga–Zn oxides read 0.45 to 0.75, and no oxide of Hf or Zr could be checked. Other temperatures are nearly unchecked, and the cold values can be much lower still, as Si₃N₄'s was at 100 K.", "at_300_k_w_per_m_k": 0.901, "along_x_y_and_z_at_300_k_w_per_m_k": [0.939, 0.882, 0.882], "by_temperature_w_per_m_k": {"100 K": 0.438, "150 K": 0.618, "200 K": 0.743, "250 K": 0.834, "300 K": 0.901, "400 K": 0.994, "500 K": 1.05, "600 K": 1.09}}, "dielectric_response": {"method": "Perturbation theory in r²SCAN+rVV10 by our DFT code, on a shifted 2×2×2 mesh, with the ions' part from the harmonic modes at Γ. One soft mode can dominate that part in a cell.", "known_error": "These weren't themselves checked against measurements. In 356 oxide cells both constants were a median 2% above those of a method in VASP, whose static constant erred by about 25% against measured oxides. That one was 1.6 to 1.8 times too high for five of nine films with much La or Zr, and only 0.4 to 0.6 of the four highest measured constants, those of Nb₂O₅, SrTa₂O₆, LaLuO₃ and a bismuth borate.", "electronic_dielectric_constant": 2.24, "static_dielectric_constant": 4.4, "mean_born_charges_e": {"Al": 2.67, "O": -1.62, "Si": 3.15}}, "run_times": ["r²SCAN+rVV10 relaxation, perturbation theory with a field and Allen–Feldman sums in our DFT code (100 atoms): 396 s on 16 vCPUs (AMD EPYC)."]}